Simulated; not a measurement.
{"formula": "La2PdCu3As4", "space_group": "P-4m2", "property": "electric field gradients and quadrupole couplings", "method": {"name": "r²SCAN", "program": "dft", "known_error": "In our tests on 74 crystals, 83 quadrupole couplings of various elements lay typically 10% from the measured ones, and within 25% four times in five, though small ones can be far off."}, "notes": ["The gradients are for atoms at rest. Vzz is the tensor's principal value of largest size. A coupling is the size of eQVzz/h, for the isotope's tabulated quadrupole moment Q (Stone, IAEA, INDC(NDS)-0833, 2021). A site's number counts its element's sites in the structure's order."], "caution": "Some of these results are doubtful; see the notes after them.", "structure": {"cell": {"a": 4.361, "c": 9.833}, "sites": [["La", "2g", 0, 0.5, 0.2477], ["Pd", "1a", 0, 0, 0], ["Cu", "1b", 0.5, 0.5, 0], ["Cu", "2g", 0, 0.5, 0.6192], ["As", "1c", 0.5, 0.5, 0.5], ["As", "1d", 0, 0, 0.5], ["As", "2g", 0, 0.5, 0.8623]], "relaxed_in": "r²SCAN", "starting_structure": "a calculated one from the Alexandria database"}, "values": {"sites": {"La": {"Vzz_1e21_V_per_m2": -1.15, "asymmetry": 0.42, "isotope": "139La", "quadrupole_coupling_size_MHz": 5.7, "highest_NQR_line_MHz": 1.2}, "Pd": {"Vzz_1e21_V_per_m2": null}, "Cu1": {"Vzz_1e21_V_per_m2": 0.8, "asymmetry": 0.0, "Vzz_axis": "along c", "isotope": "63Cu", "quadrupole_coupling_size_MHz": 4.27, "highest_NQR_line_MHz": 2.14}, "Cu2": {"Vzz_1e21_V_per_m2": -1.49, "asymmetry": 0.1, "Vzz_axis": "along c (towards a neighbouring As)", "isotope": "63Cu", "quadrupole_coupling_size_MHz": 7.91, "highest_NQR_line_MHz": 3.96}, "As1": {"Vzz_1e21_V_per_m2": -16.2, "asymmetry": 0.0, "isotope": "75As", "quadrupole_coupling_size_MHz": 121, "highest_NQR_line_MHz": 60.7}, "As2": {"Vzz_1e21_V_per_m2": -16.6, "asymmetry": 0.0, "isotope": "75As", "quadrupole_coupling_size_MHz": 125, "highest_NQR_line_MHz": 62.3}, "As3": {"Vzz_1e21_V_per_m2": -2.7, "asymmetry": 0.85, "isotope": "75As", "quadrupole_coupling_size_MHz": 20.3, "highest_NQR_line_MHz": 11.3}}}, "ground_state": {"method": "r²SCAN", "program": "dft", "energy_above_hull_meV_per_atom": 35, "magnetic_order": "none"}, "notes_on_the_results": {"notes": ["In 10²¹ V/m², Vzz comes out as +0.69 (asymmetry 0.00) at Pd. That isn't given as a value, since it's what is left of large parts that cancel, on which our codes have disagreed.", "By Löwdin's projections, Cu1's d orbitals hold 9.75 electrons, and dxy + dx²−y² − (dxz + dyz)/2 − dz² is +0.02, with z along the axis of Vzz; Cu2's d orbitals hold 9.69 electrons, and dxy + dx²−y² − (dxz + dyz)/2 − dz² is 0.00, with z along the axis of Vzz. These counts move charge from anions to cations, so they compare only between sites with like neighbours, and to about 0.03 electron. A positive imbalance makes Vzz more positive, but uneven p orbitals, which aren't counted, often outweigh it.", "At La, As1, As2 and As3, a coarser mesh of k-points may change the gradient by up to a quarter, or by 0.04 × 10²¹ V/m² where it is small.", "Where the asymmetry is near 1, Vzz's sign and axis say little."]}, "run_times": {"this_property": ["r²SCAN single point with electric field gradients (10 atoms, 2,028 k-points): 36 s on 16 vCPUs (AMD EPYC).", "r²SCAN single point with electric field gradients (10 atoms, 968 k-points): 82 s on 4 vCPUs (AMD EPYC).", "r²SCAN single point (10 atoms, 486 k-points): 66 s on 4 vCPUs (AMD EPYC).", "Together these used 19 vCPU-minutes."]}}